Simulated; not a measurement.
{"formula": "Tl6MgI2Br6", "space_group": "Fm-3m", "property": "Bader charges", "method": {"name": "r²SCAN+rVV10, with Bader's analysis of the density", "program": "our DFT code", "known_error": "In our tests on over 100 crystals, our DFT code's and VASP's mean charges of an element differed by 0.01 e in the median, and by about 0.3 e at most, in perchlorates, where our DFT code's match a calculation with all the electrons."}, "notes": ["A Bader charge is not an oxidation state: in a salt it's usually smaller, and in an alloy it also counts how the atoms share the space.", "Our own script averages the atoms' charges, and gives any maximum of the density on a bond between two like atoms of a non-metal or metalloid to those atoms.", "The values leave out spin–orbit coupling.", "The remaining notes are on the crystal's structure and ground state.", "Without spin–orbit coupling, the gap in r²SCAN+rVV10 of a halide of Tl or Pb is typically about 10% too narrow.", "With spin–orbit coupling a gap in r²SCAN+rVV10 is usually too narrow, so it needn't be nearer the real one than the gap without."], "values": {"mean_charges_e": {"Tl": 0.65, "Mg": 1.72, "I": -0.54, "Br": -0.75}, "mean_basin_volumes_Å3": {"Tl": 33.4, "Mg": 6.3, "I": 45.2, "Br": 39.7}}, "structure": {"cell": {"a": 13.315}, "sites": [["Tl", "24d", 0, 0.25, 0.25], ["Mg", "4a", 0, 0, 0], ["I", "8c", 0.25, 0.25, 0.25], ["Br", "24e", 0.2056, 0, 0]], "relaxed_in": "r²SCAN+rVV10", "starting_structure": "a calculated one, made by putting other elements into a structure from the Materials Project or the Crystallography Open Database and relaxing it with the learned potential PET-OMat"}, "ground_state": {"method": "r²SCAN+rVV10", "program": "our DFT code", "energy_above_hull_meV_per_atom": 78, "magnetic_order": "none"}, "notes_on_the_results": {"notes": ["The basins leave out 9% of the cell, where the density is under 0.001 electrons per bohr³."]}, "run_times": {"this_property": ["Our DFT code, r²SCAN+rVV10 single point with Bader charges (15 atoms, 4×4×4 k-mesh): 45 s on 4 vCPUs (Intel Xeon)."]}}